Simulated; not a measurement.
{"formula": "Nd3Ni13B2", "space_group": "P6/mmm", "property": "relaxed structure and ground state", "method": {"name": "MS2", "program": "VASP 6.6.1", "in_general": "The crystal is relaxed with density functional theory in VASP, a plane-wave PAW code, using MS2, a meta-GGA functional, with spin. DFT starts from a learned potential's guess (PET-MAD or PET-OMat) where that lies near the starting structure, and from the starting structure too where the guess goes far. A few collinear magnetic orders are tried wherever a moment survives, and the relaxation keeps the starting symmetry unless such an order lowers it. All this is at 0 K, for perfectly ordered crystals, without zero-point energy, spin–orbit coupling, a Hubbard U or long-range dispersion forces. VASP gives the energies, forces and stresses, and our own optimiser moves the atoms and the cell, with the stress corrected for the finite cutoff. In our tests, runs on one structure settled in states up to 0.17 eV per atom apart, and volumes were up to 8% too small.", "caveats": ["Holding 4f in the core can leave false steps in formation energy against La and Lu, which keep it in the valence. We haven't measured them in MS2. A frozen 4f shell overstates the lanthanides' contraction. In our r²SCAN tests against measured cells, insulators' volumes were typically 2% too large with Pr or Nd and 1 to 2% too small with Dy to Tm, against 0.5% too large with Y, La or Lu.", "In our tests on magnetic metals, MS2's runs in VASP on one structure settled in states up to 0.17 eV per atom apart.", "Our PAW files hold the 4f electrons of Nd in the core, as those of a trivalent ion, so its 4f moments and levels are left out unless a method treats that shell by name."]}, "notes": ["Nd is calculated as trivalent, with its 4f electrons held in the core, so their moment and levels are left out.", "Holding 4f in the core can leave false steps in formation energy against La and Lu, which keep it in the valence. We haven't measured them in MS2. A frozen 4f shell overstates the lanthanides' contraction. In our r²SCAN tests against measured cells, insulators' volumes were typically 2% too large with Pr or Nd and 1 to 2% too small with Dy to Tm, against 0.5% too large with Y, La or Lu."], "structure": {"cell": {"a": 4.963, "c": 10.761}, "sites": [["Nd", "1a", 0, 0, 0], ["Nd", "2e", 0, 0, 0.3265], ["Ni", "3g", 0.5, 0, 0.5], ["Ni", "4h", "1/3", "2/3", 0.3203], ["Ni", "6i", 0.5, 0, 0.1341], ["B", "2c", "1/3", "2/3", 0]], "relaxed_in": "MS2", "starting_structure": "a measured one from the Crystallography Open Database", "before_relaxation": {"space_group": "P6/mmm", "cell": {"a": 5.005, "c": 10.904}, "sites": [["Nd", "1a", 0, 0, 0], ["Nd", "2e", 0, 0, 0.328], ["Ni", "3g", 0.5, 0, 0.5], ["Ni", "4h", "1/3", "2/3", 0.323], ["Ni", "6i", 0.5, 0, 0.134], ["B", "2c", "1/3", "2/3", 0]]}}, "values": {"volume_Å3_per_atom": 12.75, "density_g_per_cm3": 8.81, "formation_energy_eV_per_atom": -0.292, "band_gap_eV": 0.0, "magnetic_order_without_4f_moments": "antiferromagnetic", "net_spin_moment_without_4f_moments_μB_per_formula_unit": 0.0, "largest_atomic_spin_moment_without_4f_moments_μB": 0.56}, "measured": ["Measured at an unlisted temperature: a = 5.005 Å and c = 10.904 Å (Dopovidi Akademii Nauk Ukrains'koi RSR, Seriya A: Fiziko-Matematichni Ta Tekhnichni Nauki 43, 87, 1981; COD 1510785). The relaxed volume is 3.0% smaller. In the measured cell, the relaxed fractional coordinates put every atom within 0.03 Å of its measured place."], "notes_on_the_results": {"notes": ["Relaxed Nd₃Ni₁₃B₂: space group P6/mmm, 18 atoms in the primitive cell, 12.75 Å³ per atom, 8.81 g/cm³", "Neighbours: Nd1 has 6 B at 2.87 Å, 12 Ni at 2.87 Å and 2 Nd at 3.51 Å. Nd2 has 18 Ni (6 at 2.87, 6 at 3.11 and 6 at 3.23 Å) and 2 Nd at 3.51 and 3.73 Å. Ni1 has 8 Ni (4 at 2.41 and 4 at 2.48 Å) and 4 Nd at 3.11 Å [icosahedron]. Ni2 has 9 Ni (3 at 2.41, 3 at 2.46 and 3 at 2.87 Å) and 3 Nd at 2.87 Å. Ni3 has 2 B at 2.03 Å (90° apart), 6 Ni (2 at 2.46 and 4 at 2.48 Å) and 4 Nd (2 at 2.87 and 2 at 3.23 Å) [1 more Ni at 2.89 Å]. B has 6 Ni at 2.03 Å and 3 Nd at 2.87 Å [BNi₆Nd₃ tricapped trigonal prism].", "Formation energy: −0.292 eV per atom, from double hcp Nd (space group P6_3/mmc), ferromagnetic fcc Ni (space group Fm-3m) and α-rhombohedral B (space group R-3m).", "Magnetism: undecided, since the lowest states are too close to rank with confidence. One has a net moment of 2.7 μB per formula unit, and the results here are for another, which is antiferromagnetic, with no net moment. Spins are parallel out to 6.57 Å, and opposed in all of the Ni2–Ni2 pairs at 6.89 Å and in none at 6.91 Å. That leaves out the Ni atoms with smaller moments. The spins form (001) layers 1.9 to 6.9 Å apart, three up and three down. The moments within atomic spheres, whose radii are about 0.4 of each atom's shortest bond and so grow with it, are Nd2 ±0.06, Ni1 ±0.56, Ni2 ±0.41, Ni3 ±0.22 μB. Nd's 4f moment is left out, since its 4f electrons are held in the core.", "This is the lowest state found from 23 collinear starts (one more did not converge). On the structure relaxed from parallel spins, rougher runs with fewer k-points give the states these energies in meV per magnetic atom, by the share of pairs that are opposed: this order (none of Ni1–Ni1 at 2.48 Å, all of Ni3–Ni3 at 2.89 Å and none of Ni1–Ni1 at 4.96 Å), −4.3; parallel (0.4 μB on only 54% of the Ni), 0; 1/3 of Ni1–Ni1 at 2.48 Å and 2/3 at 4.96 Å (0.2 to 0.6 μB on only 38% of the Ni), +16.6. With the full k-points, and relaxed only where that promised a gain, this state lies 5.2 meV per magnetic atom below parallel spins. Relaxing this order promised next to no gain, so its structure is the one to which the parallel start relaxed. The list leaves out further states, from +21 up. The atoms that count as magnetic here are 54% of the Ni.", "Band gap (MS2): none, so it is a metal. The density of states at the Fermi level, averaged over about 0.1 eV, is 0.53 per eV per atom."]}, "run_times": {"this_calculation": ["The learned potential PET-OMat, first guess at the structure, which DFT may not use (18 atoms): 7 s on 4 vCPUs (AMD EPYC).", "VASP, MS2 single point, 2 runs (18 atoms, light settings): 16 min (32 k-points, spin-polarised) and 20 min (147 k-points) on 4 vCPUs (AMD EPYC).", "VASP, MS2 single point, 27 runs (spin-polarised): from 9.3 min (18 atoms, 147 k-points, light settings) to 3.9 h (36 atoms, 96 k-points, light settings) on 16 vCPUs, summing to 30 h.", "The learned potential PET-OMat, finite-difference Hessian to precondition DFT's relaxation, 2 runs (18 atoms): 8 to 10 s each on 4 vCPUs (AMD EPYC).", "VASP, MS2 relaxation (18 atoms, 108 k-points, spin-polarised, 3 steps): 69 min on 16 vCPUs (AMD EPYC).", "VASP, MS2 relaxation (18 atoms, 256 k-points, spin-polarised, 3 steps): 58 min on 32 vCPUs (AMD EPYC).", "VASP, MS2 single point, unfinished (18 atoms, 147 k-points, spin-polarised, light settings): 6.0 h on 16 vCPUs (AMD EPYC).", "VASP, MS2 single point with band energies (36 atoms, 128 k-points, bands at 56 k-points, spin-polarised): 3.4 h on 32 vCPUs (AMD EPYC).", "Together these used 736 vCPU-hours."]}}